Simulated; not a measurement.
{"material": "Cmcm CaAg(010) on Im-3m W(111)", "family": "joints between two conductors", "design": {"substrate": "W", "film": "CaAg", "fit": 1}, "method": "One abrupt interface between two stoichiometric slabs in vacuum, at 0 K, with the film strained to the substrate. Indices are on the axes of each space group's standard setting. Each crystal was relaxed beforehand in r²SCAN+rVV10 in VASP. The learned potential PET-MAD ranked its faces and endings, and with D3 chose the arrangement, and but for magnetic metals and some other magnets set the film's thinning and inner displacements and each slab's far face, which DFT holds as they are. r²SCAN+rVV10 in our DFT code (PAW, 480 eV, dipole correction) relaxed up to 6 Å on each side of the interface, and the same atoms of each slab alone, for up to three pairs of endings. The values are those of the pair with the highest work of separation less the cost of its two cuts, which is the potential's less what the bare slabs gain in DFT.", "check_against_measurements": {"summary": "The works were compared with published values for 30 pairs. The 6 pairs of solid elements, whose values rest on estimated surface energies, were 0.27 J/m² off (root mean square), but the 24 of a metal on a carbide, nitride or boride, mostly measured as liquid drops and then raised by 28% (the median by which the solid metals' calculated surface energies exceed their liquids' measured surface tensions), were 1.3 J/m² too high on average, and their differences hardly beat predicting none (1.15 against 1.26 J/m²). The work functions of 41 faces, nearly all of elements, were 0.31 eV off, and 0.11 eV too low on average. Works between other compounds, and the distance, are unchecked. About a fifth of the library was added after this comparison: most of its magnets, ordered alloys and semimetals, every crystal of over 24 atoms, and those with Pr, Nd or a noble gas.", "properties": {"work of separation": {"bar": "missed, with an error in a change of 1.18 J/m², against a bar of 0.45 and 1.44 for predicting no change", "least_change_taken_as_resolved": "1.45 J/m²"}, "contact potential": {"bar": "missed, with an error in a change of 0.41 eV, against a bar of 0.30 and 0.82 for predicting no change", "least_change_taken_as_resolved": "0.45 eV"}}}, "warnings": ["Nothing tests how far the two crystals would react in time, or whether this interface could be grown. Other faces, endings or oxygen contents can give very different values."], "substrate": {"formula": "W", "space_group": "Im-3m", "lattice_lengths_A": [3.159, 3.159, 3.159], "face": "(111)", "cells_in_the_ending": 1, "outer_planes_before_relaxing": "W, W at 0.9 Å, W at 1.8 Å, W at 2.7 Å", "bare_work_function_eV": 4.26}, "film": {"formula": "CaAg", "space_group": "Cmcm", "lattice_lengths_A": [3.979, 11.276, 4.695], "face": "(010)", "cells_in_the_ending": 1, "outer_planes_before_relaxing": "Ca, Ag at 0.8 Å, Ag at 2.4 Å", "on_the_relaxed_bare_face": "each element's outermost atom lies at a depth of 0.0 Å for Ca and 0.9 Å for Ag", "note": "The lattice lengths are the unstrained crystal's, and the bare levels the strained film's.", "bare_work_function_eV": 2.95}, "fit": "2 cells of CaAg(010) on 2 of W(111), with [001] along [10-1], in 34.6 Å² and 50 atoms; the film is strained by −2.8% and −4.9% in the plane and +4.0% along its normal", "values": {"work_of_separation_J_per_m2": 2.46, "shortest_distance_across_A": 2.94, "contact_potential_eV": -1.31}, "standard_errors": {}, "definitions": {"work_of_separation_J_per_m2": "The energy to part the interface into two relaxed slabs, with the film still strained.", "shortest_distance_across_A": "The shortest distance between an atom of the substrate and one of the film.", "contact_potential_eV": "The film's work function less the substrate's, on the bare faces that join."}, "search": ["the learned potential PET-MAD, with D3's dispersion, relaxed 32 placings, and has a work of separation of 2.73 J/m² for this one", "CaAg ends, before relaxing and in one cell of its face, in Ca, Ag at 0.8 Å, Ag at 2.4 Å"], "other_endings": [], "bonding": "shortest distance across 2.94 Å (Ag–W, the film's atom first); contacts within 1.17 times their covalent radii and 0.7 Å of both atoms' shortest: Ag–W 11.6 per nm² at 2.94–3.14 Å, Ca–W 23.1 per nm² at 3.02–3.49 Å", "structure": {"cell_A": [[4.467, 0.0, 0.0], [0.0, 7.738, 0.0], [0.0, 0.0, 40.96]], "symbols": "W W W W W W W W W W W W W W W W W W W W W W W W W W Ca Ag Ag Ca Ca Ag Ag Ca Ca Ag Ag Ca Ca Ag Ag Ca Ca Ag Ag Ca Ca Ag Ag Ca", "substrate_atoms": 26, "positions_from_the_learned_potential_A": [[0.0, 7.73, 6.77], [2.24, 1.29, 7.5], [0.0, 2.57, 8.29], [2.24, 3.87, 9.26], [2.24, 1.29, 10.18], [0.0, 2.58, 11.09], [0.0, 0.0, 12.01], [2.23, 1.29, 12.92], [4.47, 2.58, 13.83], [4.46, 0.01, 14.75], [2.23, 1.3, 15.69], [4.46, 2.56, 16.58], [4.47, 7.65, 17.34], [2.24, 3.87, 6.77], [0.01, 5.15, 7.5], [2.24, 6.44, 8.29], [0.0, 7.74, 9.26], [0.0, 5.16, 10.18], [2.24, 6.45, 11.09], [2.23, 3.87, 12.01], [4.47, 5.16, 12.93], [2.23, 6.45, 13.81], [2.23, 3.86, 14.74], [4.46, 5.16, 15.68], [2.23, 6.47, 16.51], [2.23, 3.92, 17.25], [0.02, 5.68, 34.19], [2.26, 3.74, 33.33], [0.02, 3.75, 31.64], [2.25, 5.68, 30.82], [0.02, 3.75, 28.39], [2.25, 5.68, 27.56], [0.02, 1.81, 25.84], [2.25, 3.75, 25.01], [0.02, 5.59, 22.56], [2.26, 3.59, 21.49], [0.01, 3.64, 19.35], [2.24, 1.52, 19.02], [0.02, 1.81, 34.19], [2.26, 7.61, 33.33], [0.02, 7.62, 31.64], [2.25, 1.81, 30.82], [0.02, 7.61, 28.39], [2.25, 1.81, 27.56], [0.02, 5.68, 25.84], [2.25, 7.62, 25.01], [0.02, 1.9, 22.59], [2.25, 7.72, 21.95], [0.01, 7.69, 20.22], [2.25, 5.82, 19.57]], "relaxed_positions_A": [[0.0, 7.73, 6.77], [2.24, 1.29, 7.5], [0.0, 2.57, 8.29], [2.24, 3.87, 9.26], [2.24, 1.29, 10.18], [0.0, 2.58, 11.09], [0.0, 0.0, 12.01], [2.23, 1.29, 12.93], [4.47, 2.58, 13.83], [4.47, 0.01, 14.74], [2.24, 1.3, 15.69], [4.47, 2.55, 16.58], [4.47, 7.66, 17.33], [2.24, 3.87, 6.77], [0.01, 5.15, 7.5], [2.24, 6.44, 8.29], [0.0, 7.74, 9.26], [0.0, 5.16, 10.18], [2.24, 6.45, 11.09], [2.23, 3.87, 12.01], [4.47, 5.16, 12.93], [2.23, 6.45, 13.82], [2.23, 3.87, 14.74], [4.47, 5.15, 15.72], [2.24, 6.48, 16.51], [2.23, 3.92, 17.24], [0.02, 5.65, 34.27], [2.25, 3.72, 33.41], [0.01, 3.72, 31.72], [2.25, 5.65, 30.9], [0.01, 3.72, 28.46], [2.24, 5.66, 27.64], [0.01, 1.79, 25.91], [2.24, 3.72, 25.09], [0.01, 5.56, 22.62], [2.24, 3.56, 21.53], [0.01, 3.59, 19.41], [2.24, 1.51, 19.05], [0.02, 1.78, 34.27], [2.25, 7.59, 33.41], [0.01, 7.59, 31.72], [2.25, 1.78, 30.9], [0.01, 7.59, 28.46], [2.24, 1.79, 27.64], [0.01, 5.66, 25.91], [2.24, 7.59, 25.09], [0.01, 1.9, 22.64], [2.24, 7.72, 21.98], [0.01, 7.67, 20.27], [2.24, 5.8, 19.62]], "largest_force_eV_per_A": 0.023}, "run_times": ["structure search with the learned potential PET-MAD and D3 (50 atoms): 141 s on 16 vCPUs (AMD EPYC).", "r²SCAN+rVV10 relaxation of a slab in our DFT code, 2 runs (26 to 50 atoms): 45 to 73 s each on 16 vCPUs (AMD EPYC).", "r²SCAN+rVV10 single point of a slab in our DFT code, 2 runs (26 to 50 atoms): 18 to 113 s each on 16 vCPUs (AMD EPYC, Intel Xeon).", "r²SCAN+rVV10 relaxation of a slab in our DFT code (24 atoms): 31 s on 16 vCPUs (AMD EPYC).", "r²SCAN+rVV10 single point of a slab in our DFT code (24 atoms): 62 s on 16 vCPUs (AMD EPYC)."]}